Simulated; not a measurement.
{"formula": "RuSi", "space_group": "P2_1/c", "property": "electric field gradients and quadrupole couplings", "method": {"name": "r²SCAN", "program": "dft", "known_error": "In our tests on 74 crystals, 83 quadrupole couplings of various elements lay typically 10% from the measured ones, and within 25% four times in five, though small ones can be far off."}, "notes": ["The gradients are for atoms at rest. Vzz is the tensor's principal value of largest size. A coupling is the size of eQVzz/h, for the isotope's tabulated quadrupole moment Q (Stone, IAEA, INDC(NDS)-0833, 2021)."], "caution": "Some of these results are doubtful; see the notes after them.", "structure": {"cell": {"a": 4.588, "b": 4.633, "c": 5.408, "beta": 116.04}, "sites": [["Ru", "4e", 0.1914, 0.1475, 0.3887], ["Si", "4e", 0.3008, 0.6517, 0.5637]], "relaxed_in": "r²SCAN", "starting_structure": "a calculated one from the Alexandria database"}, "values": {"sites": {"Ru": {"Vzz_1e21_V_per_m2": 7.03, "asymmetry": 0.43, "Vzz_axis": "at 76° to its shortest bond (to Si)", "isotope": "101Ru", "quadrupole_coupling_size_MHz": 78.2, "highest_NQR_line_MHz": 22.7}, "Si": {"Vzz_1e21_V_per_m2": 2.85, "asymmetry": 0.86}}}, "ground_state": {"method": "r²SCAN", "program": "dft", "energy_above_hull_meV_per_atom": 77, "magnetic_order": "none"}, "notes_on_the_results": {"notes": ["By Löwdin's projections, Ru's d orbitals hold 7.49 electrons, and dxy + dx²−y² − (dxz + dyz)/2 − dz² is +0.15, with z along the axis of Vzz. These counts move charge from anions to cations, so they compare only between sites with like neighbours, and to about 0.03 electron. A positive imbalance makes Vzz more positive, but uneven p orbitals, which aren't counted, often outweigh it.", "At Si, a coarser mesh of k-points may change the gradient by up to a quarter, or by 0.04 × 10²¹ V/m² where it is small.", "Where the asymmetry is near 1, Vzz's sign and axis say little.", "The remaining notes are on the crystal's structure and ground state.", "The crystal lies 77 meV per atom above another structure of this formula, one from the Materials Project in space group P2_13."]}, "run_times": {"this_property": ["r²SCAN single point with electric field gradients, 2 runs (8 atoms): 12 s (1,872 k-points) and 24 s (3,744 k-points) on 16 vCPUs (AMD EPYC).", "r²SCAN single point (8 atoms, 864 k-points): 10 s on 16 vCPUs (AMD EPYC).", "Together these used 12 vCPU-minutes."]}}